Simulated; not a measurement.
{"formula": "SrIn2O4", "space_group": "Pnma", "property": "the gap in a hybrid made for molecules, with unscreened exchange at long range", "method": {"name": "a long-range corrected hybrid, starting from the crystal as relaxed in r²SCAN", "program": "dft", "settings": {"hybrid": "CAM-B3LYP"}, "run_in": "CAM-B3LYP", "as_run": ["The DFT code calculated the crystal as relaxed in r²SCAN, with no atom moved, in CAM-B3LYP, which has 19% exact exchange at short range and 65% at long range, with parameters fitted to molecules."], "in_general": "CAM-B3LYP (Yanai et al., 2004) and LC-ωPBE (Vydrov and Scuseria, 2006) lack a crystal's screening. Spin–orbit coupling and zero-point motion are left out. Allowing for those, in our tests CAM-B3LYP's gaps were 1 to 3 eV too wide in semiconductors and main-group oxides, and LC-ωPBE's 4 to 5, reaching 5 and 7 with partly filled d shells. CAM-B3LYP was within about 1 eV in alkali halides and alkaline-earth fluorides. The DFT code gives the levels and the moments. Our own scripts find the band edges, taking levels between the k-mesh's points from a like hybrid of shorter range."}, "notes": ["The DFT code calculated the crystal as relaxed in r²SCAN, with no atom moved, in CAM-B3LYP, which has 19% exact exchange at short range and 65% at long range, with parameters fitted to molecules."], "structure": {"cell": {"a": 9.85, "b": 3.276, "c": 11.531}, "sites": [["Sr", "4c", 0.2442, 0.25, 0.1526], ["In", "4c", 0.0695, 0.25, 0.3887], ["In", "4c", 0.0812, 0.25, 0.8939], ["O", "4c", 0.0805, 0.25, 0.5745], ["O", "4c", 0.2933, 0.25, 0.8334], ["O", "4c", 0.3792, 0.25, 0.5211], ["O", "4c", 0.4773, 0.25, 0.2828]], "relaxed_in": "r²SCAN", "starting_structure": "a measured one from the Crystallography Open Database"}, "values": {"band_gap_by_CAM-B3LYP_in_eV": 6.49}, "notes_on_the_results": {"notes": ["Band gap (CAM-B3LYP): 6.49 eV, indirect, from a point near k = (0, 0.19, 0.41) to Γ. The least direct gap is 6.54 eV, at Γ. r²SCAN's own gap is 2.59 eV, and its least direct gap is 2.65 eV. Here k is in the reciprocal axes of the conventional cell."]}, "run_times": {"this_calculation": ["CAM-B3LYP single point (28 atoms, 24 k-points): 1.9 min on 16 vCPUs (AMD EPYC).", "The DFT code, double-range-separated hybrid single point with band energies (28 atoms, 24 k-points, bands at 7 k-points): 2.5 min on 16 vCPUs (AMD EPYC).", "Together these used 70 vCPU-minutes."]}}